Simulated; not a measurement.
{"formula": "RuPtGaAl", "space_group": "Pmmm", "property": "optical response and colour of a metal", "method": {"name": "r²SCAN", "program": "dft", "known_error": "In our tests on 21 metals, its reflectance near 633 nm missed the measured one by 4 percentage points in the median, but by 19 to 28 in copper, TiN and AuAl₂, and in an earlier test by 38 in VN."}, "notes": ["The spectrum is that of independent particles, without local fields or spin–orbit coupling. The free electrons' damping isn't calculated, but taken as 0.1 eV. The transitions between bands are smeared by 0.1 eV, and their lifetimes, which would smooth peaks and dips, are left out.", "A reflectance is a flat surface's at normal incidence, and the colour is that of its mirror reflection in daylight. They and ε are means over polarisations. The film is free-standing and has that mean ε, and the sunlight is AM1.5G. The sphere is far smaller than the wavelength, and a value for a range is a mean over photon energy.", "The lowest plasmon is taken as the first energy at which ε₁ rises through zero with an ε₂ under 2, or under 5 if that zero is sharp. The strongest peak of energy loss can lie far higher. Over 8 eV ε₁ often grazes zero, so the plasmon can be many eV wide, and another zero could have counted. Its energy hasn't been tested against measurement."], "values": {"unscreened_plasma_energy_of_free_electrons_eV": 4.73, "least_unscreened_plasma_energy_over_polarisations_eV": 4.42, "polarisation_of_plasmon_and_onset": "along a", "lowest_plasmon_eV": 19.87, "interband_onset_eV": null, "reflectance_percent": {"450 nm": 42, "550 nm": 49, "633 nm": 48, "650 nm": 48}, "permittivity_at_633_nm": {"ε1": 6.6, "ε2": 18}, "interband_ε2": {"0.5 eV": 15, "0.75 eV": 15, "1 eV": 20, "1.25 eV": 21, "1.5 eV": 15, "2 eV": 18, "3 eV": 14, "5 eV": 8.2}, "colour_CIELAB": {"L*": 75, "a*": -3, "b*": 5, "C*": 6}, "sunlight_absorbed_by_an_opaque_piece_percent": 49, "daylight_through_a_10_nm_film_percent": 24, "width_of_hyperbolic_range_eV": 0.0, "absorption_of_a_small_sphere_in_water_um2_per_um3": {"400 to 700 nm": 14, "700 to 1350 nm": 6.5}, "mean_interband_ε2_from_800_to_2500_nm": 17}, "structure": {"cell": {"a": 3.15, "b": 4.16, "c": 4.207}, "sites": [["Ru", "1a", 0, 0, 0], ["Pt", "1g", 0, 0.5, 0.5], ["Ga", "1f", 0.5, 0.5, 0], ["Al", "1d", 0.5, 0, 0.5]], "relaxed_in": "r²SCAN", "starting_structure": "a calculated one from the Alexandria database"}, "ground_state": {"method": "r²SCAN", "program": "dft", "energy_above_hull_meV_per_atom": 17, "magnetic_order": "none"}, "notes_on_the_results": {"notes": ["The free electrons' plasma energy is 4.73 eV (5.0 along a, 4.4 along b and 4.7 along c). The plasmon is given for light polarised along a, where the crystal conducts best. That polarisation's ε₁ first rises through zero at 0.93 eV, but with an ε₂ of 17 that is too damped to count as a plasmon. The lowest zero that is sharp, or has little loss, is the plasmon at 19.87 eV.", "Up to 8 eV, the mean ε₂ of the transitions between bands has local peaks of 22 at 1.2 eV and 19 at 2.2 eV. For light polarised along a, the ε₂ of the transitions between bands is already over 1 at 0.3 eV, the lowest energy that is looked at, so no onset is given. A clear window, in which it stays under 1 just above the plasmon, is looked for only where the plasmon lies under 5 eV.", "At 633 nm, depending on the polarisation, it reflects 51% along a, 44% along b and 48% along c, a contrast of 7 points.", "The absorption of a small sphere of it in water has no strong, clear peak between 0.5 and 5 eV, but rises to 45 μm² per μm³ by 5 eV. The sphere's plasmon needs ε₁ near −3.5 and a small ε₂.", "From 2.67 eV to 4.61 eV, ε₁ is negative for one polarisation and positive for another, and that is the widest of several such stretches. But to count as hyperbolic it has to be larger in size than ε₂ in both, and no such range is 0.05 eV wide. Within that stretch it comes nearest at 3.92 eV, where ε is −1.8 + 11i along a, 3.5 + 11i along b and 2.6 + 10i along c."]}, "run_times": {"this_property": ["r²SCAN single point with independent-particle optics (4 atoms, 980 k-points, 245-point k-mesh for the optics, 54 bands, k·p interpolation between the k-points): 33 s on 4 vCPUs (AMD EPYC)."]}}